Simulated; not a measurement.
{"formula": "CeS", "space_group": "Fm-3m", "property": "the elastic constants, and the bulk, shear and Young's moduli", "method": {"name": "small strains, starting from the crystal as relaxed in r²SCAN+D4", "program": "our DFT code", "run_in": "r²SCAN+D4", "as_run": ["Our DFT code strained the relaxed crystal, in r²SCAN+D4."], "in_general": "The cell is strained slightly along each independent direction, its atoms are relaxed, and the elastic constants are read from the stresses, in the ground state's own method and magnetic order. The moduli are Hill's means for a dense polycrystal at 0 K. They say how a perfect crystal gives at first, and nothing of when it yields or breaks. Our DFT code, VASP or ABINIT gives the forces and stresses, and our own scripts fit the constants to them. Outside our DFT code they also relax the atoms, and they correct VASP's stress for its cutoff.", "caveats": ["The ground state's runs didn't search the filling of the open d or f shell, so a state of lower energy, perhaps with a gap, may have been missed."]}, "notes": ["Our DFT code strained the relaxed crystal, in r²SCAN+D4."], "caution": "Some of these results are doubtful; see the notes after them.", "values": {"bulk_modulus_in_GPa": 76, "shear_modulus_in_GPa": 46, "Young's_modulus_in_GPa": 114}, "structure": {"cell": {"a": 5.789}, "sites": [["Ce", "4a", 0, 0, 0], ["S", "4b", 0.5, 0.5, 0.5]], "relaxed_in": "r²SCAN+D4", "starting_structure": "a measured one from the Crystallography Open Database"}, "notes_on_the_results": {"notes": ["Elastic constants in GPa (atoms relaxed under strains of about 2%, averaged over magnetic domains): C₁₁ = 203, C₁₂ = 13.2, C₄₄ = 26.8.", "A polycrystal, by Hill's mean: bulk modulus 76.3 GPa, shear modulus 45.8 GPa, Young's modulus 114 GPa, Poisson's ratio 0.25. The crystal is so anisotropic that the mean is only a rough guide, since Reuss's and Voigt's bounds put the shear modulus between 37.6 and 54.0 GPa.", "A scan of these strained cells with the program dftd4 found no sharp step in D4."]}, "run_times": {"this_calculation": ["Our DFT code, r²SCAN+D4 relaxation in a fixed cell for the elastic constants, 5 runs (8 atoms, 12×12×12 k-mesh, spin-polarised): from 78 s (1 step) to 5.0 min (3 steps) on 16 vCPUs, summing to 17 min.", "dftd4, D4 dispersion coefficients under strain (8 atoms): 2 s on 4 vCPUs (Intel Xeon).", "Together these used 4.6 vCPU-hours."]}}